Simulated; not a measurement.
{"step": "O–H + H′₂ → O–H′ + HH′", "site": "a dangling bond on O, backed by two Al", "place": "1.3 Å into the amorphous Al₂O₃ from interface 1, monolayer WSe₂ under amorphous Al₂O₃", "stack": "amorphous Al₂O₃ on monolayer WSe₂", "series": ["the step X–H + H′₂ → X–H′ + HH′ (X is the site's own atom), at the dangling bonds in a stack of amorphous Al₂O₃ on monolayer WSe₂"], "model": "The clean cell has 220 atoms and is 13.2 × 11.4 Å in the plane. It repeats 6 Å of monolayer WSe₂ and 13 Å of amorphous Al₂O₃, with no vacuum. The periodic stack alternates unstrained monolayer WSe₂ with amorphous Al₂O₃, whose outermost O atoms are 11 Å apart, across van der Waals gaps. The oxide's faces have 2.7 H atoms per nm², in six hydroxyl groups and one water molecule that is bound to Al. The oxide was melted and quenched alone, between flat walls, on the learned potential NEP89, and then annealed on the learned potential PET-MAD, while a restraint kept the film from polarising along the normal. This one was chosen from 8 that r²SCAN+rVV10 relaxed, by their energies, gaps, built-in fields and odd coordinations. r²SCAN+rVV10 aged it by keeping whichever of 126 local disturbances lowered it, and relaxed its atoms and its period. It is one model of many possible local structures.", "method": "Plane-wave PAW DFT in our DFT code, with waves that fade out about a cutoff of 510 eV and end at 561, the one k-point (¼, ¼, ¼) and 0.01 eV of Gaussian smearing. A model of springs sketched routes for this step, with its possible partners and the sides from which they meet. PET-MAD and another learned potential followed those, and proposed 2 routes. The meta-GGA r²SCAN took a single point at each one's top, and relaxed the ends of each, with all atoms free in a fixed lattice. It ran a climbing-image nudged elastic band of five inner images on 1 of them. The screened hybrid HSE06 then relaxed that route's ends and band again. The values in the double range-separated hybrid HISS are single points on HSE06's structures. The values in the GGA RPBE are single points on r²SCAN's structures. In this stack r²SCAN has rVV10 and HSE06 has D3(BJ), and the others have no dispersion. The periodic images of each stage's fitted dipole are removed by this study's own model of layered dielectrics. In the model that corrects for periodic images, the sheet has its bulk crystal's permittivities over one layer's spacing, and a further 0.6 Å of vacuum, with smoothed edges, parts it from the insulator on each side. That width was fitted to the far atoms' potentials in 58 charged states of such stacks with glasses, and in five with h-BN. Every functional's start, top and end were solved with a search for lower electronic states. This is one step at one site of one model, and another mechanism can be lower. The energies have no vibrations, tunnelling or temperature.", "known_errors": "Against 10 measured activation energies of H₂'s reaction with dangling bonds and of the H's loss, with zero-point terms, HSE06 was 0.35 eV off on average (16% of their size). That missed our marks, but beat predicting no change between like cases. The others' mean misses were: HISS 0.36 eV (17%), r²SCAN 0.39 eV (18%). At the Si and Ge of a channel, its barriers counted from H₂ in the gas were on average 0.33 eV too low (21%), and its energies to free an H atom 0.48 eV too high (18%). Some of the measured barriers count from H₂ dissolved in the oxide, which could move that first error by 0.1 eV (6%) either way. Those are all in Si, SiGe, SiC or SiO₂, and no other material's, passivant's or step's energy was checked. In 162 cases drawn at random, a wider search from another seed found a top over 0.1 eV lower in r²SCAN for 11, by up to 1.05 eV (65% of its barrier). In 124 cases, VASP's r²SCAN barrier on the same structures differed by 0.01 eV on average (0.9%).", "conventions": "The reaction energy is the end's less the start's. Each is this route's own local minimum, with the reactants or the products side by side, and their lowest form can lie well under it. Atoms keep their numbers in the clean stack, but for added ones and the site's own H, which follow those, and z runs across the layers. Each near atom is given in one periodic image, so a bond may cross the cell's edge. An IAO charge is an atom's charge in our DFT code's intrinsic atomic orbitals.", "bonds_in_HSE06": {"broken": ["O199–H221", "H222–H223"], "formed": ["O199–H222", "H221–H223"]}, "barrier_eV": {"HSE06": 0.82, "HISS": 0.97, "r²SCAN": 0.79, "RPBE": 0.82}, "reverse_barrier_eV": {"HSE06": 0.82, "HISS": 0.97, "r²SCAN": 0.79, "RPBE": 0.82}, "reaction_energy_eV": {"HSE06": 0.0, "HISS": 0.0, "r²SCAN": 0.0, "RPBE": 0.0}, "eV over the neutral passivated site alone and H₂ in the gas": {"start": {"HSE06": 0.33, "HISS": 0.48, "r²SCAN": 0.39, "RPBE": 0.79}, "top": {"HSE06": 1.15, "HISS": 1.45, "r²SCAN": 1.18, "RPBE": 1.6}, "end": {"HSE06": 0.33, "HISS": 0.49, "r²SCAN": 0.39, "RPBE": 0.79}}, "agreement_of_the_functionals": {"spread_of_the_barrier": "0.18 eV, or 22% of HSE06's barrier", "all_give_the_reaction_energy_one_sign": true}, "paths": {"HSE06": {"distance_along_it_angstrom": [0.0, 1.87, 4.55, 6.73, 9.72, 12.06, 14.44], "uncorrected_energy_eV": [0.0, 0.03, 0.84, 0.17, 0.16, 0.31, 0.0], "lengths_angstrom": {"O199–H221": [0.96, 0.96, 1.15, 1.95, 2.05, 2.22, 2.54], "O199–H222": [2.51, 2.45, 2.61, 3.34, 3.3, 1.03, 0.96], "H221–H223": [1.81, 1.8, 1.06, 0.75, 0.75, 0.74, 0.75], "H222–H223": [0.75, 0.75, 1.14, 2.1, 2.2, 2.33, 1.81]}}, "r²SCAN": {"distance_along_it_angstrom": [0.0, 2.06, 3.9, 5.98, 8.64, 10.93, 13.2], "uncorrected_energy_eV": [0.0, 0.06, 0.8, 0.16, 0.17, 0.27, 0.0], "lengths_angstrom": {"O199–H221": [0.96, 0.96, 1.18, 1.96, 2.07, 2.25, 2.54], "O199–H222": [2.51, 2.46, 2.61, 3.37, 3.25, 1.01, 0.96], "H221–H223": [1.82, 1.72, 1.03, 0.75, 0.75, 0.74, 0.75], "H222–H223": [0.75, 0.75, 1.11, 2.12, 2.19, 2.31, 1.82]}}}, "hydrogen's_vibrations_in_r²SCAN": {"moving_atoms_with_all_others_held": ["H221", "H222", "H223"], "harmonic_modes_per_cm": {"start": [319, 372, 548, 626, 632, 666, 871, 3653, 4267], "top": ["1067i", 537, 1028, 1110, 1265, 1330, 1524, 1569, 1797], "end": [320, 376, 550, 624, 626, 663, 868, 3654, 4268]}, "zero_point_energy_to_add_eV": {"barrier": {"H": -0.111, "D": -0.079}, "reverse_barrier": {"H": -0.111, "D": -0.078}, "reaction_energy": {"H": 0.0, "D": 0.0}}}, "rates": {"about": "Estimates as (kT/h) exp(−barrier/kT), with any zero-point term above, and with no entropy or tunnelling. They are for atoms that already lie as at that end, so the supply of a reactant isn't in them. A barrier under 0.15 eV has none, nor has a path with no top between its ends, or an end that is held or that lies over a dip. The isotope ratio is from the harmonic partition functions of the modes above. An error of 0.1 eV is a factor of 18 at 125 °C, and of 6 at 400 °C.", "forward at 125 °C": {"log10_per_second": {"HSE06": 3.9, "HISS": 2.0, "r²SCAN": 4.3, "RPBE": 3.9}, "spread_in_decades": 2.3, "rate_over_that_with_D_for_every_moving_H": 4.7}, "forward at 400 °C": {"log10_per_second": {"HSE06": 7.8, "HISS": 6.7, "r²SCAN": 8.1, "RPBE": 7.8}, "spread_in_decades": 1.4, "rate_over_that_with_D_for_every_moving_H": 3.3}, "reverse at 125 °C": {"log10_per_second": {"HSE06": 3.9, "HISS": 2.0, "r²SCAN": 4.3, "RPBE": 3.9}, "spread_in_decades": 2.3, "rate_over_that_with_D_for_every_moving_H": 4.7}, "reverse at 400 °C": {"log10_per_second": {"HSE06": 7.8, "HISS": 6.7, "r²SCAN": 8.1, "RPBE": 7.8}, "spread_in_decades": 1.4, "rate_over_that_with_D_for_every_moving_H": 3.3}}, "electrons_in_HSE06": {"gap of monolayer WSe₂, eV": 1.75, "start": {"iao_charges": {"H221": 0.39, "H222": 0.03, "H223": -0.02, "O199": -0.78}}, "top": {"iao_charges": {"H221": 0.27, "H222": 0.3, "H223": -0.28, "O199": -0.84}}, "end": {"iao_charges": {"H221": -0.02, "H222": 0.39, "H223": 0.03, "O199": -0.78}}}, "ends_in_HSE06": {"start": [{"atom": "H221", "bonds_angstrom": {"O199": 0.959}}, {"atom": "H222", "bonds_angstrom": {"H223": 0.748}}, {"atom": "H223", "bonds_angstrom": {"H222": 0.748}}, {"atom": "O199", "bonds_angstrom": {"H221": 0.959, "Al54": 1.829, "Al109": 1.832}, "bond_angles_degrees": [98.2, 124.2, 128.3]}], "end": [{"atom": "H221", "bonds_angstrom": {"H223": 0.748}}, {"atom": "H222", "bonds_angstrom": {"O199": 0.959}}, {"atom": "H223", "bonds_angstrom": {"H221": 0.748}}, {"atom": "O199", "bonds_angstrom": {"H222": 0.959, "Al54": 1.829, "Al109": 1.832}, "bond_angles_degrees": [98.2, 124.2, 128.4]}]}, "near_atoms_in_HSE06_angstrom": {"start": {"H223": [0.77, -0.27, 0.03], "H221": [-0.64, -1.34, 0.35], "H222": [0.22, 0.23, 0.11], "O199": [-0.97, -1.72, 1.16], "O148": [-1.04, 1.64, 1.27], "Se7": [2.06, 0.77, -1.98], "Se2": [-1.27, 0.76, -1.95], "Al91": [0.17, 1.37, 2.41], "O149": [1.85, 1.29, 1.75], "Se27": [0.39, -2.11, -1.98], "Al54": [0.0, -1.82, 2.71], "O203": [1.79, -1.78, 1.95], "O184": [-3.28, -0.08, 1.02], "O163": [0.25, -0.18, 3.33], "Al109": [-2.63, -1.55, 1.91], "Al69": [2.62, -0.24, 2.32], "H214": [-1.05, -4.61, 0.33], "O151": [-1.73, -1.97, 3.38], "Se15": [-2.93, -2.1, -1.94], "O154": [-1.14, -4.57, 1.3], "O120": [-3.51, -3.13, 1.68], "O132": [0.42, -3.43, 3.53], "Al55": [0.27, -4.78, 2.36]}, "top, those over 0.1 Å from the start": {"H223": [0.0, 0.0, 0.0], "H221": [-0.41, -0.84, 0.49], "H222": [-0.56, 0.84, 0.53], "O199": [-0.82, -1.68, 1.16], "O148": [-0.89, 1.6, 1.26], "Se7": [1.62, 0.56, -1.92], "Se2": [-1.71, 0.56, -1.91], "Al91": [0.36, 1.39, 2.47], "O149": [1.98, 1.32, 1.72], "Se27": [-0.04, -2.31, -1.92], "Al54": [0.12, -1.78, 2.71], "O203": [1.93, -1.74, 1.96], "O184": [-3.14, -0.01, 1.01], "O163": [0.37, -0.14, 3.34], "Al109": [-2.47, -1.5, 1.91], "Al69": [2.76, -0.2, 2.29], "H214": [-0.93, -3.51, 0.79], "O151": [-1.61, -1.92, 3.41], "Se15": [-3.35, -2.3, -1.88], "O154": [-0.98, -4.36, 1.27], "O120": [-3.36, -3.07, 1.66], "O132": [0.56, -3.39, 3.53], "Al55": [0.41, -4.7, 2.31]}, "end, those over 0.1 Å from the start": {"H223": [0.21, 0.23, 0.11], "H221": [0.77, -0.26, 0.03], "H222": [-0.64, -1.35, 0.34]}}, "run_times": ["r²SCAN relaxation in our DFT code (220 atoms): 133 s on 16 vCPUs (AMD EPYC).", "r²SCAN single point with a search for lower states in our DFT code, 4 runs (220 to 222 atoms): 331 to 580 s each on 16 vCPUs (AMD EPYC, Intel Xeon).", "sketches of the reaction's routes from a model of springs: 4 s on 2 vCPUs (AMD EPYC).", "searches for saddles and their ends with a learned potential, and not DFT (222 atoms): 19 s on one shared H100.", "r²SCAN single point in our DFT code, 2 runs (222 atoms): 43 to 70 s each on 16 vCPUs (AMD EPYC, Intel Xeon).", "r²SCAN relaxation of a reaction's end in our DFT code, 4 runs (222 atoms): 207 to 376 s each on 16 vCPUs (AMD EPYC, AMD EPYC 9755, Intel Xeon 6975P-C).", "search of the reaction's routes with the learned potential PET-MAD (222 atoms): 835 s on 16 vCPUs (AMD EPYC).", "r²SCAN elastic band in our DFT code (222 atoms): 1,398 s on 16 vCPUs (AMD EPYC).", "HSE06 relaxation in our DFT code (220 atoms): 34 s on one H200.", "HSE06 single point with a search for lower states in our DFT code (220 atoms): 45 s on one H200.", "HSE06 relaxation of a reaction's end in our DFT code, 2 runs (222 atoms): 524 to 904 s each on 16 vCPUs (Intel Xeon).", "HSE06 elastic band in our DFT code (222 atoms): 2,805 s on 32 vCPUs (AMD EPYC).", "HSE06 single point with a search for lower states in our DFT code, 3 runs (222 atoms): 40 to 42 s each on one H100.", "HISS single point with a search for lower states in our DFT code, 4 runs (220 to 222 atoms): 62 to 72 s each on one H100.", "RPBE single point with a search for lower states in our DFT code, 4 runs (220 to 222 atoms): 121 to 216 s each on 16 vCPUs (AMD EPYC, Intel Xeon).", "r²SCAN displacements of hydrogen in our DFT code, 3 runs (222 atoms): 330 to 798 s each on 16 vCPUs (AMD EPYC, Intel Xeon)."]}